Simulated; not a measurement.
{"step": "Al(CH3CH(CH2)CH3)* + H* → Al* + CH3CH(CH3)CH3*", "abbreviations": {"CH3CH(CH2)CH3": "isobutyl, C4H9"}, "face": "CoAl(110)", "about": "Part of a network of reactions for the thermal atomic layer deposition of CoAl on itself. The slab was cut from the crystal at rev-vdW-DF2's lattice (a = 2.839 Å), and is 6.2 Å thick, with its lowest 50% of atoms held and Al and Co outermost. It's the face that NiAl and RhAl have lowest in rev-vdW-DF2, and its surface energy is 5% above that of CoAl's own lowest, (210), at the middle of the film's range of chemical potentials. In rev-vdW-DF2's tests of this slab with Cl, CO and an adatom, a finer k-mesh than the energies' moved an energy of adsorption by up to 0.02 eV (0.8%), a wider cell (where the site was the same) by 0.006 eV (0.3%), and more held layers by 0.04 eV (1.9%), where the percentages are of those energies' mean size. The clean slab has no moment in rev-vdW-DF2, but r²SCAN+rVV10 has a magnetic state that is 41 meV an atom lower, which isn't used.", "method": "Plane-wave PAW DFT in our DFT code. rev-vdW-DF2 made the structures and vibrations, from starts that learned potentials proposed, and r²SCAN+rVV10, optB88-vdW and RPBE are single points on those structures. optB88-vdW is close kin to rev-vdW-DF2, so their agreement shows little, and RPBE has no dispersion, so it binds large fragments too weakly. A star marks what is adsorbed. Each fragment is alone in its cell on a clean face, where a film that grows is crowded and rough. Energies are electronic, with no zero-point energy unless they say so. The slab is Al32Co32, with its lowest 32 atoms held, in a cell of 0.91 nm² by 25 Å, with a dipole correction. Its k-mesh is 2×2 shifted for structures and 3×3 shifted for energies, which are extrapolated from a Gaussian smearing of 0.2 eV. Each energy had a search for lower electronic states. rev-vdW-DF2's also tested for a magnet, and the other methods have spin only where it found one. Wavenumbers are with the slab held still, so by the reduced mass the stretch of a bond to one of its atoms is too low, by up to about half where that atom is much the lighter. Reactants and products are each at their lowest found, and apart, from runs that aren't among those timed here. Atoms count as bonded within 1.22 times the sum of their covalent radii plus 0.1 Å, and hollows of different stacking aren't told apart.", "search": "The learned potential PET-MAD began 18 scans and 40 guesses with the bonds half made, and refined the lowest, which it also tried at 24 other places. Another learned potential climbed from 32 copies of the lowest tops. DFT tried 4 of the lowest paths, and a lower one may exist. Moves between sites and conformers are taken to be faster than the step. One calculator jumped between all these structures, which is the likely cause of any warning on its trajectory's energy.", "known_errors": ["Against 15 barriers of small molecules on Ru, Rh, Ir and NiAl, derived from measurements (three are those of functionals that match molecular beams, one of them RPBE), the mean absolute error was 0.41 eV (46% of the mean size) in rev-vdW-DF2, 0.50 (55%) in r²SCAN+rVV10, 0.35 (39%) in optB88-vdW and 0.16 (18%) in RPBE. On average rev-vdW-DF2 put the 7 from the gas 0.56 eV (77%) too low, the 5 splittings on the surface 0.29 eV (31%) too low and the 3 recombinations 0.28 eV (22%) too high. In rev-vdW-DF2, 29 differences between them of over 0.2 eV (0.87 on average) were 58% off, and 86% had the right sign. So rev-vdW-DF2 missed our pass mark (0.2 eV and 25%, with differences under 50% off and 85% right in sign). RPBE met it. Trends between faces are barely tested. No measured case had a halogen, a precursor or a large ligand, or was on Mo or a silicide.", "In all 26 whole reactions that were checked against tabulated enthalpies (of metal halides, carbonyls and RuO₄), all four methods put the way from the gaseous precursor to the film too far uphill, by a mean 1.6 to 1.9 eV a molecule (47% to 57% of the mean size). Their spread doesn't show this error, and how it's shared among the steps is unknown.", "A random 162 steps were searched again on PET-MAD alone, about three times as hard and from another seed. In rev-vdW-DF2 its top was over 0.1 eV lower (about 14% of a typical barrier) in 24, and that much higher in 11. Only 10 of the lower ones were converged saddles that lead to the products, and those were at most 0.5 eV lower.", "As a test of the program alone, VASP made r²SCAN+rVV10 single points on the same structures for 1099 steps of smaller fragments without spin. Its barriers differed from our DFT code's by a mean 0.004 eV (0.6% of their mean size), and by at most 0.03."], "outcome": "The top is a saddle that was converged on DFT's forces, with a negative curvature along its mode. DFT relaxations from its two sides gave the structures before and after it. Those could stop at 0.05 eV/Å, so either may be a shelf and no true minimum.", "top_above_the_reactants_eV": {"rev-vdW-DF2": 1.88, "r²SCAN+rVV10": 1.97, "optB88-vdW": 1.92, "RPBE": 2.03, "range": "0.15 eV, 8% of their mean size (0.09 eV without RPBE)"}, "reaction_energy_eV": {"rev-vdW-DF2": 0.73, "r²SCAN+rVV10": 0.87, "optB88-vdW": 0.68, "RPBE": 0.95, "range": "0.27 eV, 33% of their mean size (0.19 eV without RPBE)", "signs": "agree"}, "rates": {"about": "By transition-state theory, at kT/h over the highest in free energy of the top and the two sides, with no tunnelling, diffusion or count of equivalent paths. Where two fragments meet, a constant is per site, and is to be multiplied by both coverages. The adsorbate's atoms vibrate harmonically on a rigid slab, with imaginary modes and those under 50 cm⁻¹ raised to that, which understates the entropy of what is loosely bound.", "°C": [200, 300, 400], "forward": {"rev-vdW-DF2_zero_point_change_to_the_top_eV": -0.03, "rev-vdW-DF2_prefactor_over_the_top_at_300_°C_per_s": "5.0e+12", "log10_rate_constant_per_s": {"rev-vdW-DF2": [-7.1, -3.6, -1.2], "r²SCAN+rVV10": [-8.1, -4.4, -1.8], "optB88-vdW": [-7.5, -4.0, -1.5], "RPBE": [-8.7, -4.9, -2.3], "range": [1.6, 1.3, 1.1], "range_without_RPBE": [1.0, 0.8, 0.6]}}, "backward": {"rev-vdW-DF2_zero_point_change_to_the_top_eV": -0.13, "rev-vdW-DF2_prefactor_over_the_top_at_300_°C_per_s": "2.5e+12", "log10_rate_constant_per_s": {"rev-vdW-DF2": [1.5, 3.4, 4.8], "r²SCAN+rVV10": [2.0, 3.9, 5.2], "optB88-vdW": [0.6, 2.7, 4.2], "RPBE": [2.3, 4.1, 5.4], "range": [1.7, 1.4, 1.2], "range_without_RPBE": [1.4, 1.2, 1.0]}}}, "in_rev-vdW-DF2": {"apart": {"Al(CH3CH(CH2)CH3)*": "Al to 2 Al and 2 Co", "H*": "H to 2 Co", "Al*": "Al to 2 Al and 2 Co", "CH3CH(CH3)CH3*": "no bond to the slab"}, "along_the_path": {"before": {"eV_against_the_top_on_the_structures_mesh": -1.74, "parting_Al1–C2_Å": 1.97, "forming_C2–H15_Å": 2.98, "bonded": "Al to 2 Al and 2 Co; H to 1 Co"}, "top": {"eV_against_the_top_on_the_structures_mesh": 0.0, "parting_Al1–C2_Å": 2.21, "forming_C2–H15_Å": 1.43, "bonded": "Al to 2 Al and 2 Co"}, "after": {"eV_against_the_top_on_the_structures_mesh": -1.13, "parting_Al1–C2_Å": 4.15, "forming_C2–H15_Å": 1.1, "bonded": "Al to 2 Al and 2 Co"}}, "at_the_top": {"bonds_to_the_slab_Å": {"Al1–Co(s)": [2.26, 2.39], "Al1–Al(s)": [2.75, 2.75]}, "own_bonds_Å": {"Al1–C2": 2.21, "C2–C5": 1.54, "C5–C7": 1.53, "C5–C11": 1.53, "Al1–H15": 1.75}, "bader_charge_e": 0.75, "bader_charges_e": {"Al1": 1.2, "C2": -0.44, "C5": 0.07, "C7": 0.01, "C11": 0.03}, "work_function_eV": {"clean": 5.0, "with_it": 4.0}, "d_band_centre_of_the_bonded_atoms_when_clean_eV": -0.72, "largest_move_of_a_slab_atom_Å": 0.12, "wavenumbers_cm-1": "1245i 28 40 64 89 124 167 196 227 237 274 343 389 397 443 500 791 894 896 927 941 969 1053 1125 1149 1180 1303 1313 1348 1360 1371 1428 1433 1446 1450 1564 2787 2871 2913 2930 2966 2971 2996 3002 3004", "structure_Å": "Al1 0.00 0.00 1.71; C2 -1.18 -1.13 3.20; H3 -2.00 -0.40 3.31; H4 -0.39 -0.90 3.94; C5 -1.64 -2.58 3.45; H6 -2.17 -2.92 2.53; C7 -0.43 -3.49 3.66; H8 0.09 -3.22 4.60; H9 0.29 -3.41 2.84; H10 -0.74 -4.54 3.73; C11 -2.63 -2.65 4.61; H12 -3.51 -2.03 4.42; H13 -2.17 -2.32 5.55; H14 -2.97 -3.69 4.75; H15 -1.09 -1.37 1.79; Al(s) -1.74 1.14 -0.10; Al(s) 1.65 -1.27 -0.08; Co(s) 0.77 1.09 -0.12; Co(s) -0.87 -1.24 -0.13"}}, "run_times": ["a search for a fragment's poses with the learned potential PET-MAD (78 atoms): 269 s on 16 vCPUs (AMD EPYC).", "a search for a step's saddles with the learned potential PET-MAD (79 atoms): 1,997 s on 16 vCPUs (AMD EPYC).", "rev-vdW-DF2 search for a saddle and its ends in our DFT code, with the learned potential PET-MAD choosing the steps, 2 runs (79 atoms): 390 to 729 s each on 16 vCPUs (AMD EPYC, Intel Xeon).", "rev-vdW-DF2 relaxation of a slab in our DFT code (64 atoms): 17 s on 16 vCPUs (AMD EPYC).", "rev-vdW-DF2 single point on a slab in our DFT code, with a search for lower electronic states, 3 runs (64 to 79 atoms): 11 to 300 s each on 16 vCPUs (AMD EPYC).", "r²SCAN+rVV10 single point on a slab in our DFT code, with a search for lower electronic states, 2 runs (64 to 79 atoms): 66 to 166 s each on 16 vCPUs (AMD EPYC).", "optB88-vdW single point on a slab in our DFT code, with a search for lower electronic states, 2 runs (64 to 79 atoms): 23 to 50 s each on 16 vCPUs (AMD EPYC).", "RPBE single point on a slab in our DFT code, with a search for lower electronic states, 2 runs (64 to 79 atoms): 18 to 39 s each on 16 vCPUs (AMD EPYC).", "searches for saddles and their ends with a learned potential, and not DFT (79 atoms): 28 s on one shared H100.", "rev-vdW-DF2 force constants of an adsorbate by finite differences in our DFT code, 3 runs (79 atoms): 362 to 366 s each on 16 vCPUs (AMD EPYC)."]}